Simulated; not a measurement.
{"formula": "KAg3Mg4F12", "space_group": "Im-3", "property": "electric field gradients and quadrupole couplings", "method": {"name": "r²SCAN", "program": "dft", "known_error": "In our tests on 74 crystals, 83 quadrupole couplings of various elements lay typically 10% from the measured ones, and within 25% four times in five, though small ones can be far off."}, "notes": ["The gradients are for atoms at rest. Vzz is the tensor's principal value of largest size. A coupling is the size of eQVzz/h, for the isotope's tabulated quadrupole moment Q (Stone, IAEA, INDC(NDS)-0833, 2021).", "The remaining notes are on the crystal's structure and ground state.", "r²SCAN puts Cu's and Ag's filled d levels too high, so such a compound's gap is typically 1 to 2 eV too narrow, and can close."], "caution": "Some of these results are doubtful; see the notes after them.", "values": {"sites": {"K": {"Vzz_1e21_V_per_m2": 0.0}, "Ag": {"Vzz_1e21_V_per_m2": 6.75, "asymmetry": 0.24}, "Mg": {"Vzz_1e21_V_per_m2": 0.037, "asymmetry": 0.0, "Vzz_axis": "along ⟨111⟩", "isotope": "25Mg", "quadrupole_coupling_size_MHz": 0.178, "highest_NQR_line_MHz": 0.053}, "F": {"Vzz_1e21_V_per_m2": 2.96, "asymmetry": 0.9}}}, "structure": {"cell": {"a": 7.848}, "sites": [["K", "2a", 0, 0, 0], ["Ag", "6b", 0, 0.5, 0.5], ["Mg", "8c", 0.25, 0.25, 0.25], ["F", "24g", 0, 0.2214, 0.2755]], "relaxed_in": "r²SCAN", "starting_structure": "a calculated one from the Alexandria database"}, "ground_state": {"method": "r²SCAN", "program": "dft", "energy_above_hull_meV_per_atom": 2, "magnetic_order": "none"}, "notes_on_the_results": {"notes": ["Among the atoms of Mg, Vzz lies along 4 different directions.", "Where the asymmetry is near 1, Vzz's sign and axis say little."]}, "run_times": {"this_property": ["r²SCAN single point with electric field gradients (20 atoms, 6×6×6 k-mesh): 9 s on 4 vCPUs (Intel Xeon)."]}}